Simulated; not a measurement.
{"formula": "Cd2TeS", "space_group": "I-42d", "property": "Seebeck coefficient against doping and temperature", "of": {"carriers": "electrons"}, "method": {"name": "Boltzmann equation at a constant relaxation time, on r²SCAN's bands with spin–orbit coupling and without rVV10", "program": "The DFT code and BoltzTraP2 26.3.1"}, "notes": ["BoltzTraP2 interpolated the bands from 91 k-points that symmetry leaves distinct, and misses further points near the edges by about 1 meV.", "Each mass is that of one parabolic band with as many electrons and the same conductivity or Seebeck coefficient.", "The values without an axis are for grains of all orientations side by side.", "While one sign of carrier conducts, the coefficient depends on how the relaxation time changes with energy, and not on its length. The second set of values has scattering in proportion to the density of states, which in doped crystals missed measurements by more, nearly always falling short, and sometimes had the wrong sign.", "The highest power factor is sought among the dopings of 10¹⁷ to 10²¹ per cm³ that give the coefficient the carriers' own sign, and leave the Fermi level within 0.5 eV of the gap.", "Doping only moves the Fermi level in the static crystal's bands, which is crude at 10²¹ per cm³. Phonon drag and polarons are left out, and whether the crystal can be so doped or so heated isn't calculated.", "The remaining notes are on the crystal's structure and ground state.", "Without spin–orbit coupling, a narrow gap in r²SCAN+rVV10 of a compound of Sb, Te, Hg or Tl can be too wide as well as too narrow.", "With spin–orbit coupling a gap in r²SCAN+rVV10 is usually too narrow, so it needn't be nearer the real one than the gap without."], "caution": "Some of these results are doubtful; see the notes after them.", "structure": {"cell": {"a": 6.185, "c": 12.311}, "sites": [["Cd", "8d", 0.2867, 0.25, 0.125], ["Te", "4a", 0, 0, 0], ["S", "4b", 0, 0, 0.5]], "relaxed_in": "r²SCAN+rVV10", "starting_structure": "a calculated one from the Alexandria database"}, "values": {"net_doping_per_cm3": [1e+18, 1e+19, 1e+20, 1e+21], "seebeck_coefficient_microvolt_per_K": {"300 K": [-224, -77, -22, null], "600 K": [-314, -140, -44, null], "900 K": [-372, -188, -66, null]}, "seebeck_coefficient_with_scattering_by_density_of_states_microvolt_per_K": {"300 K": [-173, -43, -4, null], "600 K": [-256, -88, -9, null], "900 K": [-308, -127, -17, null]}, "seebeck_coefficient_by_axis_microvolt_per_K": {"a": {"300 K": [-224, -77, -22, null], "600 K": [-315, -140, -45, null], "900 K": [-372, -188, -66, null]}, "c": {"300 K": [-223, -77, -22, null], "600 K": [-314, -139, -44, null], "900 K": [-371, -187, -65, null]}}, "conductivity_over_relaxation_time_1e18_per_ohm_m_s": {"300 K": [0.22, 2.0, 13, null], "600 K": [0.2, 1.9, 13, null], "900 K": [0.19, 1.7, 13, null]}, "conductivity_over_relaxation_time_by_axis_1e18_per_ohm_m_s": {"a": {"300 K": [0.22, 2.0, 13, null], "600 K": [0.2, 1.8, 13, null], "900 K": [0.18, 1.7, 12, null]}, "c": {"300 K": [0.23, 2.0, 13, null], "600 K": [0.21, 1.9, 13, null], "900 K": [0.19, 1.8, 13, null]}}, "undoped_seebeck_coefficient_microvolt_per_K": {"600 K": -715, "900 K": -488}, "undoped_seebeck_coefficient_with_scattering_by_density_of_states_microvolt_per_K": {"600 K": -932, "900 K": -618}, "undoped_seebeck_coefficient_by_axis_microvolt_per_K": {"a": {"600 K": -748, "900 K": -504}, "c": {"600 K": -655, "900 K": -457}}, "undoped_conductivity_over_relaxation_time_1e18_per_ohm_m_s": {"600 K": 7.1e-05, "900 K": 0.0052}, "undoped_conductivity_over_relaxation_time_by_axis_1e18_per_ohm_m_s": {"a": {"600 K": 6.9e-05, "900 K": 0.005}, "c": {"600 K": 7.5e-05, "900 K": 0.0054}}, "undoped_carriers_of_each_sign_per_cm3": {"600 K": 300000000000000.0, "900 K": 2.4e+16}, "fermi_level_above_the_conduction_band_bottom_eV": {"300 K": [0.01, 0.13, 0.48, null], "600 K": [-0.05, 0.11, 0.47, null], "900 K": [-0.14, 0.07, 0.46, null]}, "conductivity_mass_in_electron_masses": {"300 K": [0.13, 0.14, 0.22, null], "600 K": [0.14, 0.15, 0.22, null], "900 K": [0.15, 0.16, 0.23, null]}, "seebeck_mass_in_electron_masses": {"300 K": [0.12, 0.12, 0.16, null], "600 K": [0.12, 0.13, 0.16, null], "900 K": [0.13, 0.13, 0.16, null]}, "highest_power_factor_over_relaxation_time_1e10_W_per_m_K2_s": {"300 K": 1.3, "600 K": 3.7, "900 K": 6.6}, "doping_at_that_power_factor_per_cm3": {"300 K": 4e+18, "600 K": 1e+19, "900 K": 2e+19}, "seebeck_coefficient_at_that_power_factor_microvolt_per_K": {"300 K": -133, "600 K": -133, "900 K": -134}, "gap_of_these_bands_eV": 1.1}, "ground_state": {"method": "r²SCAN+rVV10", "program": "dft", "energy_above_hull_meV_per_atom": 19, "magnetic_order": "none"}, "notes_on_the_results": {"notes": ["The bands have a gap of 1.10 eV, against a gap of 1.23 eV without spin–orbit coupling.", "Within 0.3 eV of their bottom, the conduction bands have minima at Γ (one valley).", "The undoped values hang on the gap, and the coefficient above all on the assumption that electrons and holes have the same relaxation time. At 600 and 900 K they hold only for a perfect crystal, since a real one's defects can outnumber so few carriers. At 600 K the coefficient can be tens of μV/K off, since the sums count no state over 18 kT from the Fermi level. At 300 K the gap is too wide for the sums to give them.", "A null Seebeck coefficient at one doping is where the Fermi level would lie over 0.5 eV beyond the gap, which wasn't calculated.", "The remaining notes are on the crystal's structure and ground state.", "Learned potentials relaxed some other structures of this formula and put them higher, and DFT didn't calculate them, so one may still be lower."], "on_the_method": {"known_error": "In our only tests with gaps over 1 eV in r²SCAN, on three oxides and TiCoSb, whose gaps reach 2.2 eV, it fell short of all 14 measured coefficients, typically by a third."}}, "run_times": {"this_property": ["r²SCAN single point, 2 runs (8 atoms): 9 s (36 k-points) and 17 s (200 k-points) on 4 vCPUs (AMD EPYC).", "r²SCAN single point with band energies, 2 runs (8 atoms, 36 k-points): 8 s (bands at 3 k-points) and 19 s (bands at 49 k-points) on 4 vCPUs (AMD EPYC).", "r²SCAN+SOC single point with band energies, 4 runs (8 atoms, 36 k-points): from 12 s (bands at 16 k-points) to 28 s (bands at 56 k-points) on 16 vCPUs (AMD EPYC), summing to 72 s.", "BoltzTraP2, band interpolation and Boltzmann transport (8 atoms, 10 bands, 91 irreducible k-points): 10 s on 4 vCPUs (AMD EPYC).", "BoltzTraP2, band interpolation and search for valleys (8 atoms, 10 bands, 91 irreducible k-points): 10 s on 4 vCPUs (AMD EPYC).", "Together these used 24 vCPU-minutes."]}}